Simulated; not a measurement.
{"material": "amorphous Ga₂₇Te₅₉Se₁₄", "family": "selector and phase-change alloys", "design": {"base": "Te", "second": "Ga", "second_percent": 27, "third": "Se", "third_percent": 14, "fourth": null, "fourth_percent": 0}, "nominal_atomic_percent": {"Ga": 27.0, "Se": 14.0, "Te": 59.0}, "method": "One cell of this glass, which learned potentials quenched from the melt and DFT then relaxed. One cell's values scatter about the glass's. The melts were cooled under a load, which was chosen to bring six trial glasses near their measured densities. So fast a quench leaves more disorder than a real glass has, and the composition may really crystallise or unmix. VASP then calculated the cells in r²SCAN+rVV10 at one k-point, without spin. A cell counts as relaxed if no force is over 0.15 eV/Å. A learned potential proposes how the ions follow a strain or a field, and directions in which it slides are pinned. That can leave one cell's modulus a fifth too high. The moduli are Voigt's averages, an upper bound. Neighbours are counted within 0.4 Å of the sum of their covalent radii but not across four-membered rings, and their means are over the atoms. The mean bond length averages each kind of bond's median. The formation energy is from the elements' crystals and molecules, whose runs had their own cutoff and k-meshes, with no correction. The electrons' responses are plain r²SCAN's. The spectrum is of independent electrons on a finer mesh, with the empty bands raised by HSE06's shift. Tauc's line is fitted where α is 100,000 to 400,000 per cm. The index is at 1550 nm, from that spectrum alone. The index leaves out the defects' absorption, below the Tauc gap or under 0.25 eV in r²SCAN. A nearly gapless cell's index can be a fifth from the others'.", "check_against_measurements": {"summary": "Against measurements on chalcogenide films and glasses, this method's mean error, and its root-mean-square error in a change, were: density 3% low and 4% (32 cases, and 1 with no value); Young's modulus 14% low and 20% (32 cases); index 7% high and 11% (18 cases); dielectric constant κ 4% high and 24% (8 cases, and 2 with no value); Tauc gap 22% low and 29% (27 cases). Over amorphous materials of all sorts, they were 1% high and 2% for 50 bond lengths, and 1% high and 13% for 53 coordination numbers. Between like materials the Tauc gap did no better than predicting no change. There were too few cases to judge dielectric constant κ. No formation energy or thermal conductivity was compared.", "properties": {"density": {"bar": "met", "least_change_taken_as_resolved": "10%"}, "Young's modulus": {"bar": "missed, with an error in a change of 20%, against a bar of 13% and 44% for predicting no change", "least_change_taken_as_resolved": "22%"}, "refractive index": {"bar": "missed, with an error in a change of 11%, against a bar of 3.5% and 22% for predicting no change", "least_change_taken_as_resolved": "13%"}, "mean bond length": {"bar": "missed, with an error in a change of 2.7% among films, against a bar of 2% and 22% for predicting no change", "least_change_taken_as_resolved": "4%"}, "mean coordination number": {"bar": "missed, with an error in a change of 13% (15% among films), against a bar of 10% and 69% for predicting no change", "least_change_taken_as_resolved": "17%"}}, "failed": {"Tauc gap, between like materials": "an error in a change of 29%, against a bar of 9% and 24% for predicting no change"}}, "atoms_in_the_cell": {"Ga": 28, "Se": 14, "Te": 60}, "density_g_per_cm3": 5.215, "youngs_modulus_gpa": 22.637, "mean_coordination": 2.961, "mean_bond_length_angstrom": 2.657, "formation_energy_ev_per_atom": -0.227, "bulk_modulus_gpa": 19.536, "shear_modulus_gpa": 8.661, "failures": [], "structure_from_the_learned_potential": {"cubic_cell_side_angstrom": 15.017, "positions_angstrom": {"Ga": [[9.977, 2.427, 11.276], [13.621, 7.843, 10.263], [4.106, 1.89, 1.733], [9.156, 5.66, 12.293], [10.369, 10.692, 9.746], [8.347, 8.306, 0.749], [7.046, 11.847, 7.901], [9.054, 0.627, 0.132], [1.875, 9.828, 10.466], [7.273, 4.945, 9.742], [10.15, 0.54, 3.67], [13.089, 11.292, 13.021], [3.172, 12.956, 2.061], [6.584, 14.381, 3.033], [1.016, 10.31, 14.833], [5.875, 5.585, 1.278], [0.168, 2.601, 0.255], [1.296, 6.528, 9.189], [4.009, 13.502, 5.605], [14.756, 3.948, 6.96], [2.469, 4.651, 0.84], [12.96, 0.901, 6.497], [0.79, 13.47, 5.498], [13.033, 6.93, 5.808], [5.545, 13.907, 13.986], [0.014, 10.517, 3.335], [2.747, 1.33, 7.781], [1.833, 12.93, 12.307]], "Se": [[0.081, 12.393, 14.043], [10.958, 1.922, 5.521], [4.976, 12.545, 3.596], [13.669, 8.844, 12.607], [9.688, 4.577, 10.123], [14.758, 9.131, 1.403], [1.054, 12.012, 10.286], [5.549, 1.459, 3.542], [0.624, 4.862, 14.352], [2.362, 11.92, 6.477], [12.779, 5.224, 7.406], [1.819, 2.733, 2.216], [0.396, 8.777, 8.833], [6.846, 6.678, 8.13]], "Te": [[4.788, 5.691, 3.669], [3.4, 14.835, 0.253], [10.987, 8.894, 3.028], [4.347, 9.088, 10.133], [6.236, 11.838, 10.415], [13.801, 5.671, 1.38], [2.249, 0.478, 11.928], [8.133, 9.562, 4.941], [6.73, 9.177, 13.92], [1.584, 9.517, 5.18], [4.742, 3.65, 14.873], [4.657, 7.449, 14.793], [7.492, 13.502, 0.668], [10.414, 7.998, 12.253], [9.926, 0.44, 9.568], [12.529, 11.083, 4.125], [1.834, 5.607, 6.675], [10.892, 8.537, 0.024], [14.846, 0.985, 13.224], [0.398, 6.852, 4.59], [6.592, 5.725, 12.11], [11.713, 6.264, 3.528], [3.82, 14.356, 9.061], [7.15, 9.946, 2.368], [0.675, 2.495, 9.005], [7.87, 4.105, 5.175], [8.365, 9.916, 11.301], [12.355, 12.338, 10.705], [14.516, 5.489, 10.732], [12.129, 3.002, 12.565], [8.779, 6.29, 6.542], [2.354, 0.551, 5.272], [1.254, 8.582, 12.824], [4.195, 11.699, 13.081], [12.189, 9.276, 6.624], [5.923, 9.922, 6.53], [13.136, 1.23, 9.12], [12.347, 14.747, 2.389], [3.477, 10.728, 0.642], [11.286, 8.195, 9.107], [11.115, 11.539, 14.752], [6.742, 14.824, 11.839], [6.315, 2.574, 9.079], [12.949, 2.981, 1.577], [8.018, 2.062, 13.156], [9.063, 2.263, 2.09], [3.669, 6.376, 10.182], [13.362, 13.28, 6.336], [10.318, 4.355, 14.24], [9.644, 12.055, 7.672], [5.973, 14.262, 7.188], [2.818, 6.912, 2.144], [8.622, 2.146, 7.006], [9.94, 13.587, 11.661], [8.404, 5.816, 1.451], [4.343, 3.388, 7.367], [8.543, 13.685, 4.557], [11.493, 14.585, 14.745], [0.678, 13.044, 2.832], [14.476, 2.357, 4.958]]}}, "structure_relaxed_by_dft": {"cubic_cell_side_angstrom": 15.054, "positions_angstrom": {"Ga": [[9.898, 2.315, 11.331], [13.574, 7.862, 10.38], [4.191, 1.911, 1.636], [9.197, 5.58, 12.327], [10.359, 10.606, 9.794], [8.414, 8.319, 0.894], [6.906, 11.871, 8.055], [8.975, 0.521, 15.03], [1.847, 9.78, 10.584], [7.461, 5.017, 9.676], [10.301, 0.555, 3.491], [13.063, 11.298, 13.014], [3.232, 13.078, 2.103], [6.668, 14.447, 3.003], [0.923, 10.394, 14.918], [5.897, 5.586, 1.244], [0.212, 2.624, 0.224], [1.143, 6.453, 9.375], [4.065, 13.646, 5.623], [14.809, 4.026, 6.988], [2.513, 4.663, 0.744], [12.988, 0.958, 6.446], [0.873, 13.589, 5.52], [13.074, 7.018, 5.861], [5.551, 13.798, 13.963], [0.054, 10.63, 3.419], [2.781, 1.461, 7.79], [1.795, 12.914, 12.324]], "Se": [[15.051, 12.454, 14.028], [11.03, 1.955, 5.365], [5.048, 12.647, 3.634], [13.626, 8.844, 12.729], [9.825, 4.486, 10.177], [14.722, 9.255, 1.5], [1.131, 12.0, 10.27], [5.655, 1.517, 3.446], [0.631, 4.886, 14.332], [2.451, 12.052, 6.508], [12.79, 5.235, 7.388], [1.916, 2.746, 2.157], [0.325, 8.73, 8.974], [7.278, 6.861, 8.144]], "Te": [[4.794, 5.686, 3.629], [3.456, 14.87, 0.198], [11.058, 9.056, 3.09], [4.243, 8.865, 10.119], [6.14, 11.708, 10.54], [13.95, 5.793, 1.278], [2.295, 0.418, 11.943], [8.136, 9.89, 5.059], [6.838, 9.283, 14.058], [1.603, 9.636, 5.292], [4.79, 3.681, 14.798], [4.773, 7.575, 14.874], [7.483, 13.43, 0.643], [10.43, 7.94, 12.356], [9.963, 0.392, 9.54], [12.605, 11.204, 4.241], [1.859, 5.707, 6.798], [10.938, 8.546, 0.152], [14.943, 1.06, 13.192], [0.429, 6.968, 4.724], [6.654, 5.764, 12.018], [11.82, 6.421, 3.533], [3.779, 14.531, 9.137], [6.833, 9.488, 2.652], [0.653, 2.534, 9.022], [7.939, 4.144, 5.123], [8.376, 9.758, 11.371], [12.349, 12.284, 10.667], [14.284, 5.433, 10.819], [11.997, 2.75, 12.799], [8.985, 6.356, 6.335], [2.408, 0.662, 5.276], [1.165, 8.576, 12.962], [4.111, 11.609, 13.167], [12.245, 9.356, 6.749], [5.853, 9.944, 6.59], [13.157, 1.242, 9.097], [12.47, 14.958, 2.061], [3.382, 10.812, 0.723], [11.288, 8.148, 9.165], [11.099, 11.578, 14.765], [6.783, 14.593, 11.742], [6.448, 2.678, 8.957], [13.058, 3.068, 1.605], [7.829, 1.926, 13.078], [9.122, 2.222, 1.887], [3.367, 6.291, 10.677], [13.486, 13.362, 6.369], [10.353, 4.391, 14.355], [9.495, 11.909, 7.704], [5.969, 14.319, 7.304], [2.802, 6.89, 2.134], [8.677, 2.133, 6.892], [9.853, 13.529, 11.594], [8.429, 5.779, 1.427], [4.396, 3.514, 7.347], [8.716, 13.746, 4.441], [11.422, 14.537, 14.534], [0.728, 13.147, 2.865], [14.567, 2.416, 4.974]]}}, "run_times": ["melt and quench on a learned NEP in LAMMPS, and an anneal on PET-MAD-S 1.6, 6 runs (98 to 102 atoms): 971 to 1,168 s each on 4 vCPUs (AMD EPYC).", "r²SCAN+rVV10 relaxation in VASP, 6 runs (98 to 102 atoms): 733 to 1,400 s each on 16 vCPUs (AMD EPYC, Intel Xeon).", "r²SCAN response to a field in VASP, 2 runs (98 to 102 atoms): 4,191 to 6,660 s each on 16 vCPUs (AMD EPYC).", "r²SCAN+rVV10 force constants in VASP, 2 runs (98 to 102 atoms): 521 to 716 s each on 16 vCPUs (AMD EPYC, Intel Xeon).", "r²SCAN+rVV10 elastic constants in VASP, 6 runs (98 to 102 atoms): 864 to 1,448 s each on 16 vCPUs (AMD EPYC).", "HSE06 levels in VASP, 4 runs (98 to 102 atoms): 185 to 318 s each on 16 vCPUs (AMD EPYC, Intel Xeon).", "r²SCAN optical spectrum in VASP, 4 runs (98 to 102 atoms): 451 to 856 s each on 16 vCPUs (AMD EPYC, Intel Xeon).", "r²SCAN response to a field in VASP, with no result, 2 runs: 80 to 121 s each on 16 vCPUs (AMD EPYC, Intel Xeon)."]}